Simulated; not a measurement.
{"formula": "Y14ScZr", "space_group": "P4/mmm", "property": "relaxed structure and formation energy", "method": {"name": "r²SCAN", "program": "dft", "known_error": "On alloys and other crystals with few anions or none in our tests, it missed measured formation enthalpies by 0.05 eV per atom and volumes by 1.5% on average. Its competing phases and elements may have used any of our builds. Put on one zero, their energies agreed within 0.13 meV per atom in nine of ten, but about one magnetic run in fifty ended in another state."}, "notes": ["A learned potential took the relaxation's first steps, and DFT finished it. No distortion of lower symmetry was looked for, except any that an order of spins or orbitals brings, so the crystal may be unstable against one.", "The hull is built from a list of measured and predicted phases of these elements, in the same method. Most of those were relaxed by a learned potential and then loosely by DFT, which in a few left the potential's cell as it was.", "In our tests the cohesive energies of 22 transition metals missed by 0.4 eV per atom on average, and a compound carries its elements' errors in proportion.", "The states at the Fermi level are averaged over about 0.1 eV.", "A label such as Y1 counts that element's sites, in the structure's order.", "The formation energy is relative to hcp Y (ferromagnetic in r²SCAN, unlike the real metal; the moments lower that metal by about 40 meV per Y atom), hcp Sc (ferromagnetic in r²SCAN, unlike the real metal; the moments lower that metal by about 40 meV per Sc atom) and ω-Zr (lower in r²SCAN than its usual form).", "Our list of phases has no other structure of this formula, so none was compared.", "r²SCAN can give a metal moments that are too large, or that the real one lacks, and can choose the wrong order."], "structure": {"cell": {"a": 7.16, "c": 10.057}, "sites": [["Y", "1a", 0, 0, 0], ["Y", "1c", 0.5, 0.5, 0], ["Y", "2e", 0, 0.5, 0.5], ["Y", "2f", 0, 0.5, 0], ["Y", "8r", 0.2516, 0.2516, 0.2554], ["Sc", "1b", 0, 0, 0.5], ["Zr", "1d", 0.5, 0.5, 0.5]], "relaxed_in": "r²SCAN", "before_relaxation": {"source": "a calculated one from the Alexandria database", "space_group": "P4/mmm", "cell": {"a": 7.067, "c": 9.922}, "sites": [["Y", "1a", 0, 0, 0], ["Y", "1c", 0.5, 0.5, 0], ["Y", "2e", 0, 0.5, 0.5], ["Y", "2f", 0, 0.5, 0], ["Y", "8r", 0.2531, 0.2531, 0.2585], ["Sc", "1b", 0, 0, 0.5], ["Zr", "1d", 0.5, 0.5, 0.5]]}}, "values": {"formation_energy_eV_per_atom": 0.085, "energy_above_hull_meV_per_atom": 86, "cohesive_energy_eV_per_atom": 4.13, "band_gap_eV": 0.0, "states_at_fermi_level_per_eV_per_atom": 1.05, "unenhanced_sommerfeld_coefficient_mJ_per_K2_per_mol_of_atoms": 2.48, "density_g_per_cm3": 4.45, "volume_Å3_per_atom": 32.22, "magnetic_order": "antiferromagnetic", "kind_of_order_is_decided_in_this_method": true, "net_moment_μB_per_formula_unit": 0.0, "dimensions_of_bonding": 3, "is_polar": false, "nearest_neighbours_Å": {"Y–Zr": 3.52, "Y–Y": 3.53, "Y–Sc": 3.54}, "neighbours": {"Y1, Y2 and Y4": "12 Y at 3.58 to 3.62 Å [cuboctahedron]", "Y3": "8 Y at 3.53 Å, 2 Sc at 3.58 Å and 2 Zr at 3.58 Å [cuboctahedron]", "Y5": "1 Zr at 3.52 Å, 10 Y at 3.53 to 3.62 Å and 1 Sc at 3.54 Å [cuboctahedron]", "Sc": "12 Y (8 at 3.54 and 4 at 3.58 Å) [cuboctahedron]", "Zr": "12 Y (8 at 3.52 and 4 at 3.58 Å) [cuboctahedron]"}, "lowest_mixture_of_other_formulas": [{"formula": "Y", "share_of_atoms": 0.875}, {"formula": "ScZr8", "space_group": "P6/mmm", "share_of_atoms": 0.07, "formation_energy_eV_per_atom": -0.02, "structure_is_by_analogy": true}, {"formula": "Sc", "share_of_atoms": 0.055}], "energy_above_that_mixture_meV_per_atom": 86}, "run_times": {"relaxation_and_ground_state": ["The learned potential PET-MAD, first guess at the structure, which DFT may not use (16 atoms): 16 s on 4 vCPUs (AMD EPYC).", "r²SCAN single point (16 atoms, 36 k-points, spin-polarised): 2.0 min on 4 vCPUs (Intel Xeon).", "r²SCAN relaxation, 3 runs (spin-polarised): from 48 s (16 atoms, 72 k-points, 4 steps) to 2.1 min (16 atoms, 490 k-points, 4 steps) on 16 vCPUs (AMD EPYC), summing to 4.2 min.", "r²SCAN single point (16 atoms, 96 k-points, light settings): 21 s on 4 vCPUs (AMD EPYC).", "r²SCAN single point, 14 runs (spin-polarised): from 25 s (16 atoms, 100 k-points, light settings) to 3.2 min (32 atoms, 256 k-points) on 16 vCPUs, summing to 18 min.", "r²SCAN single point with band energies (32 atoms, 256 k-points, bands at 42 k-points, spin-polarised): 3.3 min on 16 vCPUs (Intel Xeon).", "Together these used 7.1 vCPU-hours."]}}